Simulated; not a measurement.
{"formula": "Ba3AlSn2O9", "space_group": "P-3m1", "property": "magnetic ground state among collinear orders", "method": {"name": "r²SCAN", "program": "dft", "known_error": "On oxides and halides that come out as metals without a U in our tests, it told rightly whether a magnet has a net moment or is an antiferromagnet in 25 of 44, and gave moments to 32 of 38 that have no magnetic order. Its competing phases and elements may have used any of our builds. Put on one zero, their energies agreed within 0.13 meV per atom in nine of ten, but about one magnetic run in fifty ended in another state."}, "notes": ["The moments are spins alone, and a site's is that within a sphere whose radius is about 0.4 of its atom's shortest bond.", "A label such as O1 counts that element's sites, in the structure's order.", "The values with spin–orbit coupling rest on a further run, with no atom moved and the spins started along c. All the others leave it out.", "r²SCAN can give a metal moments that are too large, or that the real one lacks, and can choose the wrong order."], "caution": "Some of these results are doubtful; see the notes after them.", "structure": {"cell": {"a": 5.741, "c": 7.044}, "sites": [["Ba", "1a", 0, 0, 0], ["Ba", "2d", "1/3", "2/3", 0.3355], ["Al", "1b", 0, 0, 0.5], ["Sn", "2d", "1/3", "2/3", 0.8252], ["O", "3e", 0.5, 0, 0], ["O", "6i", 0.1608, 0.8392, 0.6593]], "relaxed_in": "r²SCAN", "starting_structure": "a calculated one from the Alexandria database"}, "values": {"magnetic_order": "ferromagnetic", "kind_of_order_is_decided_in_this_method": false, "net_moment_μB_per_formula_unit": 1.0, "magnetisation_T": 0.058, "site_moments_μB": {"O1": 0.05, "O2": 0.14}, "spin_polarisation_at_fermi_level_percent": -94, "whole_band_gap_of_the_insulating_spin_eV": 2.79, "with_spin_orbit": {"net_spin_moment_μB_per_formula_unit": 1.0}, "without_it_on_the_same_k_points": {"net_spin_moment_μB_per_formula_unit": 1.0}, "list_of_orders": [{"order": "parallel spins", "energy_meV_per_magnetic_atom": 0}, {"order": "no moments", "energy_meV_per_magnetic_atom": 5.6}]}, "ground_state": {"method": "r²SCAN", "program": "dft", "energy_above_hull_meV_per_atom": 85}, "notes_on_the_results": {"notes": ["By their coarse meshes of k-points, the list's energies can be several meV off.", "The polarisation is averaged over about 0.1 eV, and is negative since it favours the minority spin.", "The magnetic order is undecided, since a rougher run with opposed spins, which are slight within the atomic spheres, ended near or below parallel spins and wasn't followed up. The values are for the lowest of the other states.", "No state is clearly lower than this one, of those found from seven collinear starts. The list's distances and energies, per magnetic atom, are from rougher runs with fewer k-points, on the structure relaxed from parallel spins. With the two compared states relaxed and with the full k-points, the best other state lies 4.9 meV per magnetic atom higher. One rougher run, whose opposed spins are slight within the atomic spheres, ended 2.3 meV per magnetic atom above parallel spins, and isn't counted among the other states. So parallel spins may lead by less or not at all. The atoms that count as magnetic here are 2/3 of the O.", "The ground state's Fermi level lies about 0.3 eV below a gap of about 2.4 eV, with 1 hole between them for every 15 atoms. It is a half-metal, with its gap in the majority spin. The polarisation's average reaches an edge of that gap, so the polarisation isn't a half-metal's 100% in the other spin, and the crystal may only be near one. The crystal's carriers and moments are those of holes in its anions' p bands. A functional without exact exchange spreads such holes too far, and so can a hybrid on the same symmetric structure. A real crystal would probably trap them, on single anions or in bonds between two, and not be a magnetic metal."]}}